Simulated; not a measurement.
{"formula": "La8In3", "space_group": "C2/m", "property": "relaxed structure and formation energy", "method": {"name": "r²SCAN", "program": "dft", "known_error": "On alloys and other crystals with few anions or none in our tests, it missed measured formation enthalpies by 0.05 eV per atom and volumes by 1.5% on average. Its competing phases and elements may have used any of our builds. Put on one zero, their energies agreed within 0.13 meV per atom in nine of ten, but about one magnetic run in fifty ended in another state."}, "notes": ["A learned potential took the relaxation's first steps, and DFT finished it. No distortion of lower symmetry was looked for, except any that an order of spins or orbitals brings, so the crystal may be unstable against one.", "The hull is built from a list of measured and predicted phases of these elements, in the same method. Most of those were relaxed by a learned potential and then loosely by DFT, which in a few left the potential's cell as it was.", "The states at the Fermi level are averaged over about 0.1 eV.", "A label such as La1 counts that element's sites, in the structure's order.", "The formation energy is relative to double hcp La and tetragonal In.", "Our list of phases has no other structure of this formula, so none was compared."], "caution": "Some of these results are doubtful; see the notes after them.", "values": {"formation_energy_eV_per_atom": -0.387, "energy_above_hull_meV_per_atom": 33, "cohesive_energy_eV_per_atom": 3.9, "band_gap_eV": 0.0, "states_at_fermi_level_per_eV_per_atom": 1.0, "unenhanced_sommerfeld_coefficient_mJ_per_K2_per_mol_of_atoms": 2.36, "density_g_per_cm3": 6.75, "volume_Å3_per_atom": 32.55, "magnetic_order": "antiferromagnetic", "kind_of_order_is_decided_in_this_method": true, "net_moment_μB_per_formula_unit": 0.0, "dimensions_of_bonding": 3, "is_polar": false, "nearest_neighbours_Å": {"La–La": 3.34, "La–In": 3.43}, "neighbours": {"La1": "4 In (2 at 3.43, 1 at 3.76 and 1 at 3.78 Å) and 8 La at 3.44 to 3.72 Å [cuboctahedron]", "La2": "8 La at 3.41 to 3.65 Å and 4 In (2 at 3.49, 1 at 3.65 and 1 at 3.78 Å) [cuboctahedron]", "La3": "7 La at 3.34 to 3.74 Å and 5 In (2 at 3.49, 2 at 3.56 and 1 at 3.72 Å) [cuboctahedron]", "La4": "8 La at 3.44 to 3.70 Å and 4 In (2 at 3.45 and 2 at 3.55 Å) [cuboctahedron]", "In1": "12 La at 3.49 to 3.76 Å [cuboctahedron]", "In2": "11 La at 3.43 to 3.78 Å"}, "shortest_distances_of_other_pairs_Å": {"In–In": 3.92}, "lowest_mixture_of_other_formulas": [{"formula": "La3In", "space_group": "P6_3/mmc", "share_of_atoms": 0.818, "formation_energy_eV_per_atom": -0.392, "structure_is_by_analogy": true}, {"formula": "La5In3", "space_group": "I4/mcm", "share_of_atoms": 0.182, "formation_energy_eV_per_atom": -0.547, "structure_is_by_analogy": true}], "energy_above_that_mixture_meV_per_atom": 33}, "structure": {"cell": {"a": 11.587, "b": 4.82, "c": 13.151, "beta": 102.82}, "sites": [["La", "4i", 0.1925, 0, 0.2712], ["La", "4i", 0.2808, 0, 0.9184], ["La", "4i", 0.3747, 0, 0.5427], ["La", "4i", 0.4518, 0, 0.1844], ["In", "2a", 0, 0, 0], ["In", "4i", 0.0979, 0, 0.6423]], "relaxed_in": "r²SCAN", "before_relaxation": {"source": "a calculated one from the Alexandria database", "space_group": "C2/m", "cell": {"a": 11.497, "b": 4.838, "c": 13.073, "beta": 103.34}, "sites": [["La", "4i", 0.1894, 0, 0.2743], ["La", "4i", 0.2791, 0, 0.9163], ["La", "4i", 0.3722, 0, 0.5432], ["La", "4i", 0.4525, 0, 0.1831], ["In", "2a", 0, 0, 0], ["In", "4i", 0.0957, 0, 0.6396]]}}, "notes_on_the_results": {"notes": ["The La₃In in the mixture lies 6 meV per atom below a measured form, which is in space group Pm-3m (COD 1538828).", "DFT often gives a metal weak moments that the real one lacks, so this one's may not be real."]}, "run_times": {"relaxation_and_ground_state": ["The learned potential PET-MAD, first guess at the structure, which DFT may not use (11 atoms): 13 s on 4 vCPUs (AMD EPYC).", "r²SCAN single point, 2 runs (11 atoms): 18 s (96 k-points, light settings) and 40 s (30 k-points, spin-polarised) on 4 vCPUs (AMD EPYC).", "r²SCAN single point, 31 runs (spin-polarised): from 17 s (11 atoms, 96 k-points, light settings) to 2.3 min (11 atoms, 288 k-points) on 16 vCPUs, summing to 26 min.", "r²SCAN relaxation (11 atoms, 120 k-points, spin-polarised, 9 steps): 2.7 min on 16 vCPUs (AMD EPYC).", "r²SCAN single point with band energies (11 atoms, 288 k-points, bands at 182 k-points, spin-polarised): 3.3 min on 16 vCPUs (AMD EPYC).", "Together these used 8.6 vCPU-hours."]}}